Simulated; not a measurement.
{"material": "amorphous Ge₆₃Nb₂₉Ti₈ oxide", "nominal_atomic_percent": {"Ge": 20.03, "Nb": 9.22, "O": 68.2, "Ti": 2.54}, "how_its_cells_were_made": "The learned potential PET-MAD-S 1.6 cooled 6 melts of about 100 atoms (starting temperature 3100 to 4200 K) at 67 to 91 K/ps, with its pressure corrected to DFT's, to 45% of their starting temperature, and then to 300 K in a few ps. VASP, in r²SCAN+rVV10 without spin, then relaxed each glass's atoms and volume at 0 K. Springs kept the hot anions from pairing. So fast a quench leaves more disorder than a real glass has, and the composition may really crystallise or unmix.", "cell": "Number 4 of 6. One cell's values scatter about the glass's.", "atoms_in_the_cell": {"Ge": 20, "Nb": 8, "O": 66, "Ti": 3}, "structure": {"method": "A learned potential's quench, last relaxed in r²SCAN+rVV10 by our DFT code.", "cubic_cell_side_angstrom": 11.462, "positions_angstrom": {"Ge": [[10.41, 5.97, 4.01], [9.64, 9.98, 0.8], [10.62, 0.11, 6.99], [5.18, 4.82, 4.73], [9.55, 4.27, 1.48], [6.31, 1.7, 10.99], [7.72, 10.99, 3.27], [8.43, 3.27, 9.47], [1.68, 9.84, 3.01], [3.96, 6.26, 2.06], [2.86, 10.63, 9.58], [4.56, 10.84, 3.79], [0.28, 0.63, 4.34], [11.41, 0.07, 9.96], [7.61, 10.8, 7.28], [9.9, 3.04, 6.88], [1.59, 7.73, 9.02], [4.93, 7.66, 9.02], [5.12, 0.91, 8.12], [11.1, 3.15, 10.66]], "Nb": [[1.21, 4.38, 8.08], [0.39, 7.93, 5.87], [0.17, 7.13, 1.15], [3.25, 2.19, 5.51], [6.53, 5.27, 7.38], [4.28, 7.84, 5.72], [2.96, 8.3, 0.32], [7.95, 8.06, 5.27]], "O": [[3.41, 7.57, 9.96], [6.02, 10.74, 2.85], [10.89, 4.37, 7.52], [6.25, 7.82, 4.76], [1.94, 6.04, 8.5], [6.09, 3.91, 6.14], [0.15, 6.78, 2.96], [4.38, 7.93, 1.44], [11.15, 1.79, 6.87], [0.53, 11.15, 2.89], [10.13, 4.45, 3.2], [11.02, 10.66, 11.4], [11.45, 6.1, 5.43], [4.15, 6.22, 3.79], [7.61, 10.95, 9.02], [1.66, 1.64, 4.72], [10.44, 1.65, 3.95], [8.88, 6.75, 4.14], [2.37, 6.4, 1.22], [3.23, 10.58, 2.69], [8.37, 9.44, 11.23], [8.97, 0.08, 6.48], [1.11, 3.6, 9.82], [0.33, 7.88, 7.77], [8.89, 11.07, 1.94], [4.75, 8.42, 7.45], [4.44, 10.99, 8.97], [3.23, 10.04, 11.2], [1.08, 7.74, 10.76], [1.67, 0.42, 9.81], [10.61, 5.71, 0.74], [7.75, 1.08, 4.08], [8.38, 2.98, 2.2], [5.79, 2.69, 0.84], [4.32, 0.92, 4.59], [7.7, 6.45, 6.67], [7.35, 4.46, 8.88], [4.25, 9.58, 4.95], [8.02, 5.02, 0.93], [6.37, 4.41, 3.5], [8.23, 9.65, 4.22], [9.04, 3.52, 5.48], [1.52, 8.84, 1.57], [3.82, 3.68, 4.6], [2.55, 7.45, 6.03], [5.1, 5.25, 1.25], [6.21, 0.32, 6.89], [4.98, 6.01, 6.08], [9.81, 4.18, 10.06], [2.15, 9.38, 8.61], [5.93, 8.6, 10.06], [7.59, 9.13, 6.89], [8.77, 2.37, 8.02], [7.98, 2.19, 10.74], [1.3, 8.9, 4.4], [10.32, 8.46, 1.33], [10.84, 3.13, 0.91], [3.8, 1.6, 7.22], [2.2, 3.53, 6.85], [5.59, 2.02, 9.39], [10.65, 1.61, 9.98], [10.85, 10.74, 8.5], [5.34, 6.04, 8.7], [0.14, 10.95, 5.69], [6.2, 0.0, 11.38], [10.17, 8.46, 5.67]], "Ti": [[8.86, 2.5, 3.9], [6.91, 10.09, 10.43], [6.55, 4.18, 1.68]]}}, "density": {"method": "The volume that VASP's r²SCAN+rVV10 gave after the learned potential's quench.", "known_error": "It was 4% from the measured density (root mean square) in 45 oxide glasses and dense films.", "g_per_cm3": 3.74}, "thermal_conductivity": {"method": "Calculated by the harmonic theory of Allen and Feldman, in r²SCAN+rVV10 without spin, by our plane-wave PAW DFT code. That relaxed the cell's atoms again at its volume, to 0.003 eV/Å, and found its force constants by perturbation theory, at 500 eV and Γ. They were interpolated to 4×4×4 wavevectors, with the long-ranged forces of the Born charges. A mode's diffusivity sums its couplings to the others by the heat flux, and we gave that sum's delta function a Gaussian's standard deviation of 1.1 meV, which is four spacings of the lower half of the modes. The modes have Bose–Einstein statistics, and the structure is frozen at every temperature. Anharmonicity, the long free paths of sound waves, any electrons' heat and a film's interfaces are left out.", "known_error": "It usually reads low, and it failed its check on films. For about 55 bulk oxide glasses at room temperature, it gave a median 0.8 of the measured value, and 0.65 to 1.1 for eight in ten. About a quarter of those were measured as diffusivities, which we multiplied by our own heat capacities. For 19 oxide and nitride films the median was 0.8 too, but that range was 0.5 to 1.6, and it predicted the changes between one laboratory's films no better than assuming none. In–Zn and In–Ga–Zn oxides read 0.45 to 0.75, and no oxide of Hf or Zr could be checked. Other temperatures are nearly unchecked, and the cold values can be much lower still, as Si₃N₄'s was at 100 K.", "at_300_k_w_per_m_k": 0.633, "along_x_y_and_z_at_300_k_w_per_m_k": [0.649, 0.617, 0.633], "by_temperature_w_per_m_k": {"100 K": 0.375, "150 K": 0.481, "200 K": 0.549, "250 K": 0.597, "300 K": 0.633, "400 K": 0.68, "500 K": 0.709, "600 K": 0.727}}, "dielectric_response": {"method": "Perturbation theory in r²SCAN+rVV10 by our DFT code, on a shifted 2×2×2 mesh, with the ions' part from the harmonic modes at Γ. One soft mode can dominate that part in a cell.", "known_error": "These weren't themselves checked against measurements. In 356 oxide cells both constants were a median 2% above those of a method in VASP, whose static constant erred by about 25% against measured oxides. That one was 1.6 to 1.8 times too high for five of nine films with much La or Zr, and only 0.4 to 0.6 of the four highest measured constants, those of Nb₂O₅, SrTa₂O₆, LaLuO₃ and a bismuth borate.", "electronic_dielectric_constant": 3.18, "static_dielectric_constant": 8.46, "mean_born_charges_e": {"Ge": 3.69, "Nb": 5.3, "O": -1.96, "Ti": 4.29}}, "run_times": ["r²SCAN+rVV10 relaxation, perturbation theory with a field and Allen–Feldman sums in our DFT code (97 atoms): 580 s on 16 vCPUs (AMD EPYC)."]}